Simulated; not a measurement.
{"formula": "Hf7ZrO16", "space_group": "P1", "property": "point defect", "of": {"defect": "Nb on Zr's site"}, "method": {"name": "r²SCAN supercell at one k-point, searched from several starting structures in PBEsol, relaxed in VASP, given its energies by single points in our DFT code, corrected for its size, and set against HSE06's band edges", "program": "VASP 6.6.1 for the supercells' structures, with our DFT code for their energies, our DFT code for the band edges and the permittivity, and pydefect 0.10.1 for the correction", "known_error": "Twenty donors' levels were 0.15 eV from measured ones on average, but the seven deeper than 0.1 eV were 0.4 off and the worst 1.4; formation energies were 0.5 eV off for Schottky and Frenkel pairs, nearly all in halides, and a like calculation of neutral oxygen vacancies was 0.8 eV off. All those tests but the oxygen vacancies' had VASP's energies for the supercells, and not our DFT code's. The cells weren't relaxed again in our DFT code, which would usually change the energies only slightly. A capture's relaxation and emission peak are more sensitive to that."}, "notes": ["Charges from +1 to −1 were calculated, in a supercell of 96 atoms whose images lie 10.1 Å apart. There, at one mean-value k-point, away from Γ, VASP relaxed nine defect structures with PBEsol, and then, with r²SCAN, the best at each charge that the defect held. A relaxation stops, often at its first step in the second functional, once it is predicted to gain under 4 meV more in the first or 8 meV in the second, and that gain is counted. One that runs out of steps may have up to 50 meV left. The size correction (after Kumagai and Oba) uses a static permittivity of 20 to 24 by axis.", "Where Nb has a partly filled d or f shell, its levels are less sure, since r²SCAN misplaces such a shell.", "Each charge's spin was chosen in PBEsol, at a k-point that splits degenerate levels, so a higher one may be the true one. Only the nearest neighbours are listed, so longer bonds may be left out. HSE06 often makes so wide a gap too narrow, by a few tenths of an eV or, in the widest, by over 2 eV, so levels may lie further from one edge or both than is given, and one just inside the true gap may be missed. The edges' error also passes into the formation energies of charged states, and of those with a shallow or localised carrier.", "The remaining notes are on the crystal's structure and ground state.", "The gap in r²SCAN is typically 20 to 30% too narrow, by our tests."], "structure": {"cell": {"a": 7.137, "b": 7.146, "c": 7.276, "alpha": 119.25, "beta": 119.16, "gamma": 90.33}, "sites": [["Hf", "1a", 0, 0, 0], ["Hf", "1a", 0.0167, 0.0165, 0.4999], ["Hf", "1a", 0.0326, 0.5323, 0.5653], ["Hf", "1a", 0.0493, 0.5493, 0.065], ["Hf", "1a", 0.4997, 0.4991, 0.0001], ["Hf", "1a", 0.5324, 0.0313, 0.5646], ["Hf", "1a", 0.5497, 0.0486, 0.0646], ["Zr", "1a", 0.5174, 0.5161, 0.5013], ["O", "1a", 0.0004, 0.8604, 0.6645], ["O", "1a", 0.1216, 0.3709, 0.7642], ["O", "1a", 0.1782, 0.928, 0.3012], ["O", "1a", 0.1861, 0.5481, 0.398], ["O", "1a", 0.3207, 0.1787, 0.1639], ["O", "1a", 0.3693, 0.7268, 0.8975], ["O", "1a", 0.389, 0.1384, 0.8005], ["O", "1a", 0.4096, 0.6602, 0.2634], ["O", "1a", 0.5011, 0.359, 0.6654], ["O", "1a", 0.6224, 0.8726, 0.7653], ["O", "1a", 0.6784, 0.4272, 0.2992], ["O", "1a", 0.6877, 0.0481, 0.3991], ["O", "1a", 0.8202, 0.6811, 0.1643], ["O", "1a", 0.8688, 0.2279, 0.8988], ["O", "1a", 0.8918, 0.6402, 0.802], ["O", "1a", 0.9104, 0.1598, 0.2646]], "relaxed_in": "r²SCAN", "starting_structure": "an ordered model of a disordered alloy, made by putting other elements into a structure from the Materials Project or the Crystallography Open Database and relaxing it with the learned potential PET-OMat"}, "values": {"host_band_gap_eV": 5.91, "stable_charges": [1, 0, -1], "transition_levels": [{"charges": "+1/0", "above_valence_band_eV": 3.94, "below_conduction_band_eV": 1.96}, {"charges": "0/-1", "above_valence_band_eV": 4.38, "below_conduction_band_eV": 1.53}], "formation_energy_with_fermi_level_at_valence_band_top_eV": {"+1": -3.4, "0": 0.55, "-1": 4.92}, "formation_energy_with_fermi_level_in_mid_gap_eV": -0.44, "growth_for_these_energies": {"favours_the_defect": "most", "chemical_potentials_from_elements_at_0_K_eV": {"Nb": -1.34, "Zr": -4.18}, "in_equilibrium_with": ["the phases into which the crystal would decompose, in its place", "solid HfO₂ from the Materials Project", "solid NbO₂ from the Materials Project"]}, "unpaired_electrons": {"+1": 0, "0": 1, "-1": 2}, "capture_of_a_carrier": {"charge_before": 0, "captures": "hole", "zero_phonon_line_eV": 3.94, "relaxation_energy_eV": 0.92, "mean_phonon_energy_meV": 73, "huang_rhys_factor": 12.5, "classical_barrier_to_nonradiative_capture_eV": 2.5, "emission_peak_if_radiative_eV": 3.03, "emission_width_at_300_K_eV": 0.65}}, "ground_state": {"method": "r²SCAN", "program": "our DFT code", "energy_above_hull_meV_per_atom": 20, "magnetic_order": "none"}, "notes_on_the_results": {"notes": ["Aligned by the mean electrostatic potential, HSE06's valence-band top lies 0.72 eV below r²SCAN's, and its conduction-band bottom 0.45 eV above r²SCAN's, whose gap is 4.74 eV with the supercell's settings. These values leave out spin–orbit coupling, which narrows the ground state's gap by 0.04 eV. Unless it is said below, a deep level stays put while those edges move, so its depth changes by that edge's shift.", "The formation energies and levels are from single points in our DFT code with r²SCAN, at the same k-point, on the structures that VASP relaxed: the perfect cell's and the defect's at charges of +1, 0 and −1. The elements' energies are our DFT code's too, as the chemical potentials are. The structures, the spins, the orbitals that decide which states count and the relaxation that follows a capture are VASP's. So are r²SCAN's own gap and band edges above, and the energy by which the perfect crystal traps a carrier, which therefore compares only roughly with the energies here.", "At a charge of +1, it has 7 O at 1.92 to 2.24 Å, where Zr had 7 O at 2.04 to 2.26 Å. At a charge of 0, with one unpaired electron and 90% of the atoms' spin on one Nb, it has 7 O at 2.05 to 2.28 Å, where Zr had 7 O at 2.04 to 2.26 Å. At a charge of −1, with two unpaired electrons and 89% of the atoms' spin on one Nb, it has 7 O at 2.14 to 2.33 Å, where Zr had 7 O at 2.04 to 2.26 Å.", "These energies put the crystal 20 meV per atom above its competing phases of other formulas, which is within the functional's error, so it is taken as level with them, which narrows the chemical potentials' range or fixes them.", "At a charge of 0 the defect can capture a hole from the valence-band top, which frees 3.94 eV. The atoms then move, by 1.5 amu^½ Å in mass-weighted distance, and give 0.92 eV to phonons, so the emission peaks at 3.03 eV. Of that relaxation, 0.32 eV is the correction for the cell's size, mostly for the ions' polarisation beyond it. The motion and its forces are only those within the cell. By the forces that set off that motion, the phonons' mean energy is 73 meV, and so the Huang–Rhys factor is 13. That makes the band 0.61 eV wide at half its height in the cold, and 0.65 eV at 300 K. The two states' parabolas cross 2.5 eV up, which is the classical barrier to capture without light. Any error in HSE06's gap passes into these energies. Stiff modes rule the phonons' mean energy, so the Huang–Rhys factor is a lower bound. The hole is taken from its band's edge, though by this method it first traps itself in this crystal, by 0.54 eV, which would lower the zero-phonon line by as much. In our tests in GaN, this method's emission peaks were 0.15 to 0.9 eV too low.", "O₂ is taken as no richer than at 1000 K and 1 bar, and all else is at 0 K. With the Fermi level less than 3.40 eV above the valence-band top, or less than 0.98 eV below the conduction-band bottom, its energy is below zero, so it would form until it had pushed the Fermi level back."]}, "run_times": {"this_property": ["Our DFT code, r²SCAN single point (24 atoms, 48 k-points): 9 s on 16 vCPUs (AMD EPYC).", "Our DFT code, r²SCAN single point, 4 runs (96 atoms, 1 k-point): from 37 s (charged cell) to 2.3 min (spin-polarised) on 4 vCPUs (Intel Xeon), summing to 5.8 min.", "Our DFT code, HSE06 single point with band energies (24 atoms, 3×3×3 k-mesh, bands at 3 k-points): 2.9 min on 16 vCPUs (AMD EPYC).", "Our DFT code, r²SCAN single point with band energies (24 atoms, 4×4×4 k-mesh, bands at 4 k-points): 17 s on 16 vCPUs (AMD EPYC).", "Our DFT code, r²SCAN DFPT Γ-point phonons, permittivity and Born charges with their ground state (24 atoms, 48 k-points, 48-point k-mesh for the density and further k-points of its own for the field's response): 2.4 min on 16 vCPUs (AMD EPYC).", "pydefect, finite-size charge corrections, 11 runs: 2 s each on 4 vCPUs (Intel Xeon), summing to 22 s.", "Its runs, timed or not, include those on the perfect crystal, and any on an element, but not those behind its hull of competing phases."]}}